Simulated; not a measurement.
{"formula": "Co7O2(AsO6)(AsO4)", "space_group": "Imma", "property": "altermagnetism and spin splitting", "method": {"name": "r²SCAN+U (U = 2.3 eV on Co)", "program": "dft", "known_error": "Its classing of a given order agreed with a second analysis for all 137 antiferromagnets in our tests, and r²SCAN overstated the largest splitting by 40% in the one metal that we set against photoemission (Yang et al., arXiv:2405.12575)."}, "notes": ["These values belong to the calculated collinear order, which may well not be the real one, and another order would have others.", "The remaining notes are on the crystal's structure and ground state.", "In our tests on oxides, the gap in r²SCAN with a U missed measured ones by 0.5 eV on average, and was about as often too wide as too narrow.", "r²SCAN+U can choose the wrong magnetic order, or give one to a crystal that really has none."], "caution": "Some of these results are doubtful; see the notes after them.", "structure": {"cell": {"a": 5.841, "b": 18.123, "c": 8.5}, "sites": [["Co", "4c", 0.25, 0.25, 0.25], ["Co", "8g", 0.25, 0.0888, 0.25], ["Co", "8h", 0, 0.0718, 0.6284], ["Co", "8h", 0, 0.1643, 0.9784], ["As", "4a", 0, 0, 0], ["As", "4e", 0, 0.25, 0.621], ["O", "8h", 0, 0.0084, 0.2167], ["O", "8h", 0, 0.1692, 0.2189], ["O", "8h", 0, 0.1726, 0.7331], ["O", "8i", 0.2412, 0.25, 0.5085], ["O", "16j", 0.2182, 0.074, 0.9958]], "relaxed_in": "r²SCAN+U (U = 2.3 eV on Co)", "starting_structure": "a calculated one from the Materials Project"}, "values": {"is_altermagnet": true, "largest_spin_moment_within_a_sphere_μB": 2.59, "wave_type": "d", "mean_splitting_in_the_top_1_eV_of_filled_states_eV": 0.017, "mean_splitting_in_the_bottom_1_eV_of_empty_states_eV": 0.006, "largest_splitting_in_those_filled_states_eV": 0.112, "is_clearly_below_other_sorts_of_order": false, "best_other_order_less_best_altermagnet_meV_per_magnetic_atom": 0.0}, "ground_state": {"method": "r²SCAN+U", "program": "dft", "energy_above_hull_meV_per_atom": 0, "magnetic_order": "antiferromagnetic"}, "notes_on_the_results": {"notes": ["In the calculated order, spins are opposed in all of the Co1–Co1 pairs at 2.92 Å and in all of the Co2–Co2 pairs at 2.92 Å. An element's sites are numbered as they come in the structure. The real crystal's pattern can be another.", "It is an altermagnet, of d-wave type. No translation or inversion takes one spin's atoms to the other's, but a twofold rotation does. So the two spins' bands are split, with a sign that changes across two surfaces through Γ. Of the orders that were searched, the best that isn't an altermagnet lies within 0.5 meV per Co of it, which is too close to rank. That compares the best order of each sort on the structure and k-points of the search's rougher runs, and so leaves out what each gains by relaxing. An order that alternates from cell to cell is no altermagnet. For each of the 4 distinct ways to double the cell, the one that is most like this order was also run, with no atom moved from this order's own relaxed structure. The lowest of those, which alternates across the (010) planes, lies within 0.5 meV per Co of it, which is too close to rank. The energy that is given for the best other order counts the lowest of the doubled cells too.", "The splittings leave out spin–orbit coupling, and are between each band and the same band of the other spin at its k-point. A mean splitting is over a mesh of 251 k-points that is skewed to keep off the planes where symmetry allows no splitting. The largest splitting found in the top 1 eV of the filled states is 0.11 eV, between −0.75 and −0.64 eV from the valence top, at a point near k = (0.24, 0.01, 0.53). Bands are paired in order of energy, which understates a splitting where they cross. Here k is in the reciprocal axes of the conventional cell."]}, "run_times": {"this_property": ["r²SCAN+U single point with band energies (42 atoms, 96 k-points, bands at 125 k-points, spin-polarised): 3.3 min on 16 vCPUs (AMD EPYC).", "r²SCAN+U single point, 5 runs (spin-polarised): from 66 s (42 atoms, 72 k-points) to 22 min (84 atoms, 36 k-points) on 16 vCPUs (AMD EPYC), summing to 44 min.", "Together these used 13 vCPU-hours."]}}